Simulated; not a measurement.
{"defect": "interstitial H", "place": "4.7 Å into the 4H-SiC from interface 2, the C face, (000-1), of 4H-SiC under SiO₂", "stack": "SiO₂ on the polar faces of 4H-SiC (model 3)", "series": ["interstitial H in a stack of SiO₂ on the polar faces of 4H-SiC (model 3), by its depth at interface 2, the C face, (000-1), of 4H-SiC under SiO₂"], "model": "The clean cell has 280 atoms and is 11.1 × 11.1 Å in the plane. It repeats 15 Å of 4H-SiC and 12 Å of amorphous SiO₂, with no vacuum. In the plane the 4H-SiC has r²SCAN's lattice constant (a = 3.078 Å). The film is one small, fully bonded network of about 2.2 g/cm³, which stands in for the glass. Interface 1 has 11 Si–O bonds to the film, with one C adatom on a hollow between three Si (the H3 site). Interface 2 has six C–Si and three C–O bonds to the film. The cell is one of 48 networks that were annealed by switching bonds under a model of springs, with eight H atoms on chosen sorts of site. The learned potential PET-MAD relaxed the lowest, and r²SCAN chose among eight for a low energy, a clean gap, a small field in the channel and a usual density. The cell was aged until 47 anneals and pushes with PET-MAD proposed nothing that r²SCAN put 0.01 eV lower. r²SCAN then relaxed its atoms and its period. A real interface has many local structures, and this is only one.", "method": "Plane-wave PAW DFT in our DFT code, with waves that fade out about a cutoff of 510 eV and end at 561, the one k-point (¼, ¼, ¼) and 0.01 eV of Gaussian smearing. The meta-GGA r²SCAN and the screened hybrid HSE06 each relaxed all the atoms, at a fixed lattice. The learned potential PET-MAD, which knows no charge, relaxed 60 starts near this site and proposed 32 forms. Rough neutral single points, and then the relaxed states' orbitals, suggested which charges could be stable with the Fermi level between about -0.2 and 3.4 eV on HSE06's scale below. No charge past ±4 was tried, nor past ±2 in a cell that differs from the clean one only by an O atom or an added H. r²SCAN relaxed the likeliest forms, and some that were built by rule, with the charge +1, 0 or −1. In each charge that it held, it also relaxed any new form among the lowest two that another learned potential found from those forms and 32 or more distortions. That search had two rounds, whose starts and forms are counted together, repeats included. The second had more and other distortions, and handed up to twice as many forms to r²SCAN. HSE06 relaxed the lowest of them and further starts, with the charge +1, 0 or −1. Each charge's lowest state was then solved again, in every functional, with a free spin and a search for lower electronic states. A charge counts only if it stays at the defect. Its periodic images are removed by this study's own solution of Komsa and Pasquarello's model, with a Gaussian charge and a fitted dipole between layers of calculated permittivity, lined up at the far atoms. As a check, HSE06 relaxed each state again in a cell of twice the area, without that search. A layer's band edges are calculated apart, in the same functional on a k-mesh, and lined up by the potential at its inner atoms. They are the bulk material's, and lack a thin layer's confinement, though a monolayer's are those of the lone sheet. A crystal's have r²SCAN's shift from spin–orbit coupling, which nothing else has, and a glass's lie in the tails of its bands. No energy has vibrations or temperature.", "known_errors": "Against 10 measured levels of dangling bonds at Si and SiC under SiO₂, HSE06 was 0.58 eV off on average (28% of the gap). That failed our check, as it did no better between like cases than predicting no change. On Si its +1/0 levels were on average 0.31 eV too low (28%), and its 0/−1 levels 0.13 eV too high (12%). On SiC those of a C adatom over a second-layer C, which may not be the measured centre, were 2.01 eV too high (62%). On the hollow site, which was tried afterwards, its +1/0 level was 0.43 eV too low (13%), and its 0/−1 level 0.92 eV too high (28%). Against 46 measured levels of main-group defects in bulk crystals, placed in the middle of such stacks' channels, HSE06 gave a value for 43, and was 0.13 eV off on average (7% of the gap). That missed our marks, but beat predicting no change between like cases. Against 24 measured levels of transition metals placed likewise, HSE06 was 0.18 eV off on average (13% of the gap). That passed our check. Against 9 measured levels in insulators, which are less surely assigned, HSE06 gave a value for 7, and was 0.54 eV off on average (8% of the insulator's calculated gap), mostly too low. That missed our marks, but beat predicting no change between like cases. Against 36 measured valence offsets at insulators, HSE06 was 0.73 eV off on average (36% of their size), mostly too low. That missed our marks, but beat predicting no change between like cases. HSE06's isotropic hyperfine couplings were a median of 22% from 9 measured ones. That missed our marks, but beat predicting no change between like cases. This stack's HSE06 barrier for holes from 4H-SiC into amorphous SiO₂, at its (0001) face, is 0.30 eV (11%) under the median of 4 laboratories' measurements, which span 1.1 eV. This stack's HSE06 barrier for electrons from the valence edge of 4H-SiC into amorphous SiO₂, at its (0001) face, is 1.05 eV (18%) under one laboratory's measurement. A 4×4 k-mesh moved r²SCAN's formation energies of seven defects by up to 0.03 eV (about 1%) in a stack on Si that is 12 Å wide, and a Si vacancy's by 0.18 eV (about 5%) in one of 11 Å. The search for forms had one round unless the method says two, and it can miss a lower one, above all in a glass. After one round, a harder search put some charge over 0.1 eV lower in r²SCAN in 18 of 70 random defects, by 0.55 eV on average (19% of those formation energies) and up to 1.3. After two, a third round did so in 8 of 50 others, by 0.47 eV on average (23% of those formation energies) and up to 1.0. A state with fewer than two unpaired electrons had our DFT code's light search for lower electronic states, and its standard one lowered none of 180 such states. In 139 defects, VASP's r²SCAN levels on the same structures differed by 0.02 eV on average (0.8% of the first layer's HSE06 gap).", "notes": ["In charge −1 the atoms ended in different forms in HSE06 and r²SCAN, so part of their difference is one of structure."], "conventions": "Edges, levels and orbitals count from each functional's own valence edge of 4H-SiC, where that layer comes nearest to the defect. A formation energy has the Fermi level there, and exchanges atoms with H₂ molecules. Atoms keep their numbers in the clean stack. The near atoms' places count from the defect's centre, with z across the layers. Each is at its periodic image nearest that, so a bond may cross the cell's edge. An IAO charge is an atom's charge in our DFT code's intrinsic atomic orbitals. A distortion includes any shift of whole layers against each other, which so small a cell can exaggerate.", "band_edges_eV": {"HSE06": {"4H-SiC": {"valence": 0.0, "conduction": 3.13}, "amorphous SiO₂": {"valence": -2.7, "conduction": 4.77}}, "HISS": {"4H-SiC": {"valence": 0.0, "conduction": 3.67}, "amorphous SiO₂": {"valence": -3.06, "conduction": 5.48}}, "TASK": {"4H-SiC": {"valence": 0.0, "conduction": 2.96}, "amorphous SiO₂": {"valence": -2.51, "conduction": 5.98}}, "r²SCAN": {"4H-SiC": {"valence": 0.0, "conduction": 2.6}, "amorphous SiO₂": {"valence": -2.28, "conduction": 4.09}}, "G₀W₀ from HSE06, in the bulk crystal, on HSE06's scale, with no like correction to the defect's levels": {"known_error": "G₀W₀'s edges aren't shown to be better than the hybrids'. It has no vertex terms or vibrations, its gap of Si is 1.41 eV, or 26% over the 1.12 measured at room temperature, and a start from r²SCAN made seven crystals' gaps 6 to 15% narrower.", "4H-SiC": {"valence": -0.68, "conduction": 3.01}}}, "lowest held charges as the Fermi level rises through the gap of 4H-SiC": {"HSE06": ["+1", "−1"], "HISS": ["+1", "−1"], "TASK": ["+1", "−1"], "r²SCAN": ["+1", "−1"]}, "charge_transition_levels": [{"charges": "+1/0", "eV": {"HSE06": 2.37, "HISS": 2.75, "TASK": 2.23, "r²SCAN": 1.92}, "against 4H-SiC": {"in the gap": ["HSE06", "HISS", "TASK", "r²SCAN"]}, "in_HSE06": {"both_charges_can_be_the_lowest": false, "mass_weighted_distortion_angstrom_root_u": 3.0, "note": "The two charges differ in their bonds, so the distortion and any relaxation energy include that rebonding, which may have a barrier.", "from the edges of 4H-SiC, eV": {"over_valence": 2.37, "under_conduction": 0.76}, "from the edges of amorphous SiO₂, eV": {"over_valence": 5.08, "under_conduction": 2.4}, "at the fixed atoms of charge 0": {"vertical_level_eV": -0.13, "relaxation_energy_eV": 2.5}, "eV in a cell of twice the area": 2.36}}, {"charges": "+1/−1", "eV": {"HSE06": 1.84, "HISS": 2.17, "TASK": 1.55, "r²SCAN": 1.43}, "against 4H-SiC": {"in the gap": ["HSE06", "HISS", "TASK", "r²SCAN"]}, "in_HSE06": {"both_charges_can_be_the_lowest": true, "mass_weighted_distortion_angstrom_root_u": 2.4, "note": "The two charges differ in their bonds, so the distortion and any relaxation energy include that rebonding, which may have a barrier.", "from the edges of 4H-SiC, eV": {"over_valence": 1.84, "under_conduction": 1.29}, "from the edges of amorphous SiO₂, eV": {"over_valence": 4.54, "under_conduction": 2.93}, "eV in a cell of twice the area": 1.82}}, {"charges": "0/−1", "eV": {"HSE06": 1.31, "HISS": 1.59, "TASK": 0.87, "r²SCAN": 0.93}, "against 4H-SiC": {"in the gap": ["HSE06", "HISS", "TASK", "r²SCAN"]}, "in_HSE06": {"both_charges_can_be_the_lowest": false, "mass_weighted_distortion_angstrom_root_u": 3.4, "note": "The two charges differ in their bonds, so the distortion and any relaxation energy include that rebonding, which may have a barrier.", "from the edges of 4H-SiC, eV": {"over_valence": 1.31, "under_conduction": 1.83}, "from the edges of amorphous SiO₂, eV": {"over_valence": 4.01, "under_conduction": 3.46}, "at the fixed atoms of charge 0": {"vertical_level_eV": 2.07, "relaxation_energy_eV": 0.76}, "at the fixed atoms of charge −1": {"vertical_level_eV": 0.65, "relaxation_energy_eV": 0.66}, "eV in a cell of twice the area": 1.28}}], "U = E(q+1) + E(q−1) − 2E(q), in eV, by q": {"0": {"HSE06": -1.06, "HISS": -1.16, "TASK": -1.36, "r²SCAN": -1.0}}, "charge_states": [{"charge": "+1", "formation_energy_eV": {"HSE06": 0.63, "HISS": 0.41, "r²SCAN": 1.06}, "in_HSE06": {"net_spin_moment_mu_B": 0, "atoms": [{"atom": "H281", "bonds_angstrom": {"C66": 1.109}, "iao_charge": 0.27}], "new_bonds_angstrom": {"C66–H281": 1.11}, "largest_move_of_a_host_atom_angstrom": {"within 5 Å": 0.14, "beyond": 0.04}, "included_correction_for_periodic_images_eV": 0.08, "near_atoms_angstrom": {"Si53": [1.28, -1.22, -0.84], "Si54": [0.44, 1.74, -0.81], "Si51": [-1.69, -0.52, -0.88], "C68": [1.25, -1.2, 1.06], "C66": [-1.75, -0.46, 1.06], "C69": [0.45, 1.76, 1.09], "C36": [-1.27, 1.22, -1.4], "C41": [1.7, 0.51, -1.46], "C35": [-0.42, -1.72, -1.5], "Si80": [-0.41, -1.71, 1.73], "Si86": [1.72, 0.51, 1.71], "Si81": [-1.19, 1.34, 1.81], "H281": [-2.47, 0.36, 0.88], "Si52": [-2.54, 2.45, -0.73], "Si48": [-0.86, -3.44, -0.85], "Si57": [3.41, 1.0, -0.82], "C63": [-0.87, -3.41, 1.06]}}, "change of HSE06's formation energy in a cell of twice the area, eV": 0.01, "higher_forms_without_the_electronic_search": {"r²SCAN": [{"eV_higher": 0.09, "net_spin_moment_mu_B": 0, "new_bonds_angstrom": {"C67–H281": 1.11, "Si90–H281": 1.77}}, {"eV_higher": 0.2, "net_spin_moment_mu_B": 0, "new_bonds_angstrom": {"C33–H281": 1.11, "Si51–H281": 1.76, "Si59–H281": 1.79}}]}}, {"charge": "0", "formation_energy_eV": {"HSE06": 3.0, "HISS": 3.17, "r²SCAN": 2.98}, "in_HSE06": {"net_spin_moment_mu_B": 1, "atoms": [{"atom": "H281", "bonds_angstrom": {}, "iao_charge": 0.01}], "largest_move_of_a_host_atom_angstrom": {"within 5 Å": 0.03, "beyond": 0.02}, "hirshfeld_spins": {"H281": 0.27, "Si53": 0.06, "Si51": 0.06, "Si54": 0.06}, "hyperfine_couplings_MHz": [{"atom": "H281", "isotope": "H-1", "isotropic": 1059.0, "principal_values": [1057.6, 1059.4, 1059.9]}, {"atom": "C68", "isotope": "C-13", "isotropic": 24.2, "principal_values": [19.2, 19.2, 34.4]}, {"atom": "Si53", "isotope": "Si-29", "isotropic": -29.2, "principal_values": [-30.1, -29.6, -27.9]}, {"atom": "Si54", "isotope": "Si-29", "isotropic": -29.3, "principal_values": [-30.0, -29.7, -28.4]}], "localised_orbitals": [{"eV": -0.01, "spin": "up", "filling": 1.0, "share_on_the_near_atoms": 0.59, "largest_shares": {"H281": 0.25, "C68": 0.06, "C69": 0.04, "C66": 0.04}}, {"eV": 1.97, "spin": "down", "filling": 0.0, "share_on_the_near_atoms": 0.72, "largest_shares": {"H281": 0.36}}], "included_correction_for_periodic_images_eV": 0.0, "near_atoms_angstrom": {"H281": [0.0, 0.0, 0.0], "Si53": [1.25, -1.21, -0.83], "Si51": [-1.69, -0.48, -0.79], "Si54": [0.42, 1.73, -0.8], "C68": [1.27, -1.22, 1.08], "C66": [-1.71, -0.48, 1.11], "C69": [0.42, 1.75, 1.11], "C36": [-1.29, 1.25, -1.42], "C41": [1.71, 0.51, -1.48], "C35": [-0.44, -1.72, -1.5], "Si80": [-0.43, -1.72, 1.73], "Si86": [1.7, 0.51, 1.72], "Si81": [-1.28, 1.24, 1.76], "Si52": [-2.55, 2.46, -0.72], "Si48": [-0.86, -3.43, -0.83], "Si57": [3.41, 1.0, -0.81], "C63": [-0.85, -3.43, 1.07]}}, "change of HSE06's formation energy in a cell of twice the area, eV": 0.0, "higher_forms_without_the_electronic_search": {"HSE06": [{"eV_higher": 0.21, "net_spin_moment_mu_B": 1, "new_bonds_angstrom": {"Si51–H281": 1.78, "C66–H281": 1.08}, "broken_bonds_angstrom": {"Si51–C66": 2.85}}], "r²SCAN": [{"eV_higher": 0.07, "net_spin_moment_mu_B": 1}, {"eV_higher": 0.11, "net_spin_moment_mu_B": 1, "new_bonds_angstrom": {"Si51–H281": 1.77, "C66–H281": 1.08}, "broken_bonds_angstrom": {"Si51–C66": 2.85}}, {"eV_higher": 0.16, "net_spin_moment_mu_B": 1, "new_bonds_angstrom": {"C66–H281": 1.09, "Si81–H281": 1.75}, "broken_bonds_angstrom": {"C66–Si81": 2.83}}]}}, {"charge": "−1", "formation_energy_eV": {"HSE06": 4.31, "HISS": 4.76, "r²SCAN": 3.91}, "in_HSE06": {"net_spin_moment_mu_B": 0, "atoms": [{"atom": "H281", "bonds_angstrom": {"Si52": 1.707, "Si51": 1.786, "Si59": 1.791}, "bond_angles_degrees": [108.6, 109.6, 109.9], "iao_charge": -0.3}], "new_bonds_angstrom": {"Si51–H281": 1.79, "Si52–H281": 1.71, "Si59–H281": 1.79}, "largest_move_of_a_host_atom_angstrom": {"within 5 Å": 0.13, "beyond": 0.04}, "localised_orbitals": [{"eV": 0.87, "spin": "both", "filling": 1.0, "share_on_the_near_atoms": 0.68, "largest_shares": {"H281": 0.28, "C45": 0.06, "C36": 0.06, "C33": 0.05}}], "included_correction_for_periodic_images_eV": 0.08, "near_atoms_angstrom": {"Si53": [1.26, -1.21, -0.83], "Si54": [0.44, 1.74, -0.81], "Si51": [-1.77, -0.42, -0.77], "C68": [1.28, -1.22, 1.07], "C66": [-1.68, -0.49, 1.13], "C69": [0.43, 1.74, 1.09], "C36": [-1.21, 1.24, -1.45], "C35": [-0.45, -1.69, -1.47], "C41": [1.71, 0.51, -1.46], "Si86": [1.7, 0.51, 1.7], "Si80": [-0.42, -1.72, 1.72], "Si81": [-1.27, 1.24, 1.75], "H281": [-2.97, 0.75, -0.15], "Si52": [-2.58, 2.33, -0.69], "Si48": [-0.86, -3.42, -0.83], "Si57": [3.43, 0.99, -0.81], "C63": [-0.85, -3.43, 1.08], "Si59": [-4.59, 0.29, -0.76]}}, "change of HSE06's formation energy in a cell of twice the area, eV": -0.03, "higher_forms_without_the_electronic_search": {"r²SCAN": [{"eV_higher": 1.64, "net_spin_moment_mu_B": 0, "new_bonds_angstrom": {"C66–H281": 1.08}, "broken_bonds_angstrom": {"Si51–C66": 2.96}}]}}], "agreement_of_the_functionals": {"formation_energies_of_one_sign": "3 of 3"}, "run_times": ["r²SCAN relaxation in our DFT code, 20 runs (280 to 281 atoms): 40 to 1,123 s each on 16 vCPUs (AMD EPYC, AMD EPYC 9755, Intel Xeon, Intel Xeon 6975P-C).", "search of the defect's forms with the learned potential PET-MAD, 2 runs (281 atoms): 409 to 453 s each on 16 vCPUs (Intel Xeon).", "r²SCAN single point with a search for lower states in our DFT code, 4 runs (280 to 281 atoms): 90 to 380 s each on 16 vCPUs (AMD EPYC, Intel Xeon).", "r²SCAN rough single points on the proposed forms in our DFT code, 8 runs (281 atoms): 83 to 274 s each on 16 vCPUs (AMD EPYC, Intel Xeon).", "relaxations with a learned potential, and not DFT, 6 runs (281 atoms): 8 to 17 s each on one shared H100.", "HSE06 relaxation in our DFT code, 7 runs (280 to 281 atoms): 197 to 1,249 s each on 16 vCPUs (AMD EPYC, Intel Xeon, Intel Xeon 6975P-C).", "HSE06 single point with a search for lower states in our DFT code (280 atoms): 31 s on one H200.", "HSE06 single point with a search for lower states in our DFT code, 6 runs (281 atoms): 537 to 1,211 s each on 32 vCPUs (AMD EPYC, AMD EPYC 9755, Intel Xeon).", "HISS single point with a search for lower states in our DFT code, 3 runs (281 atoms): 1,269 to 1,327 s each on 32 vCPUs (Intel Xeon).", "HISS single point with a search for lower states in our DFT code (280 atoms): 70 s on one H200.", "TASK single point with a search for lower states in our DFT code, 4 runs (280 to 281 atoms): 89 to 251 s each on 16 vCPUs (AMD EPYC, Intel Xeon).", "HSE06 relaxation in our DFT code (560 atoms): 70 s on one H200.", "HSE06 relaxation in our DFT code, 3 runs (561 atoms): 29 to 56 s each on one H100."]}